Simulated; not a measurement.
{"formula": "AgTaSe3", "space_group": "Cmcm", "property": "relaxed structure and formation energy", "method": {"name": "r²SCAN", "program": "dft", "known_error": "On compounds other than oxides and halides in our tests, it missed measured formation enthalpies by 0.06 eV per atom and volumes by 1.6% on average. Its competing phases and elements may have used any of our builds. Put on one zero, their energies agreed within 0.13 meV per atom in nine of ten, but about one magnetic run in fifty ended in another state."}, "notes": ["A learned potential took the relaxation's first steps, and DFT finished it. No distortion of lower symmetry was looked for, except any that an order of spins or orbitals brings, so the crystal may be unstable against one.", "The values with spin–orbit coupling rest on a further run, with no atom moved. All the others leave it out.", "The hull is built from a list of measured and predicted phases of these elements, in the same method. Most of those were relaxed by a learned potential and then loosely by DFT, which in a few left the potential's cell as it was.", "In our tests the cohesive energies of 22 transition metals missed by 0.4 eV per atom on average, and a compound carries its elements' errors in proportion.", "A label such as Se1 counts that element's sites, in the structure's order.", "The formation energy is relative to fcc Ag, bcc Ta and trigonal Se.", "Our list of phases has no other structure of this formula, so none was compared.", "r²SCAN puts Cu's and Ag's filled d levels too high, so such a compound's gap is typically 0.6 to 1.1 eV too narrow, and can close."], "caution": "Some of these results are doubtful; see the notes after them.", "structure": {"cell": {"a": 3.541, "b": 14.707, "c": 8.212}, "sites": [["Ag", "4a", 0, 0, 0], ["Ta", "4c", 0, 0.2624, 0.25], ["Se", "4c", 0, 0.898, 0.25], ["Se", "8f", 0, 0.3288, 0.5696]], "relaxed_in": "r²SCAN", "before_relaxation": {"source": "a guess, made by putting other elements into another crystal's structure, and relaxing or resizing it with learned potentials", "space_group": "Cmcm", "cell": {"a": 3.517, "b": 14.773, "c": 8.183}, "sites": [["Ag", "4a", 0, 0, 0], ["Ta", "4c", 0, 0.2629, 0.25], ["Se", "4c", 0, 0.8979, 0.25], ["Se", "8f", 0, 0.3293, 0.5705]]}}, "values": {"formation_energy_eV_per_atom": -0.61, "energy_above_hull_meV_per_atom": 40, "cohesive_energy_eV_per_atom": 4.29, "band_gap_eV": 0.0, "states_at_fermi_level_per_eV_per_atom": 0.03, "unenhanced_sommerfeld_coefficient_mJ_per_K2_per_mol_of_atoms": 0.07, "density_g_per_cm3": 8.16, "volume_Å3_per_atom": 21.38, "magnetic_order": "none", "formation_energy_with_spin_orbit_eV_per_atom": -0.604, "band_gap_with_spin_orbit_eV": 0.0, "states_at_fermi_level_with_spin_orbit_per_eV_per_atom": 0.03, "dimensions_of_bonding": 3, "is_polar": false, "nearest_neighbours_Å": {"Ag–Se": 2.54, "Ta–Se": 2.67}, "neighbours": {"Ag": "6 Se (2 at 2.54 and 4 at 3.13 Å, the nearest two 180° apart)", "Ta": "8 Se (6 at 2.67 and 2 at 2.80 Å)", "Se1": "2 Ag at 2.54 Å and 2 Ta at 2.67 Å", "Se2": "3 Ta (2 at 2.67 and 1 at 2.80 Å), 3 Se (1 at 2.96 and 2 at 3.13 Å) and 2 Ag at 3.13 Å"}, "shortest_distances_of_other_pairs_Å": {"Ag–Ag": 3.54, "Ta–Ta": 3.54}, "lowest_mixture_of_other_formulas": [{"formula": "Ag3TaSe4", "space_group": "P-43m", "share_of_atoms": 0.533, "formation_energy_eV_per_atom": -0.492, "structure_is_by_analogy": true}, {"formula": "TaSe3", "space_group": "P2_1/m", "share_of_atoms": 0.267, "formation_energy_eV_per_atom": -0.749, "structure_is_from": "the Materials Project"}, {"formula": "TaSe2", "space_group": "R3m", "share_of_atoms": 0.2, "formation_energy_eV_per_atom": -0.939, "structure_is_from": "the Materials Project"}], "energy_above_that_mixture_meV_per_atom": 40}, "notes_on_the_results": {"notes": ["The states at the Fermi level are averaged over about 0.1 eV. Its bands overlap so little that this average may be what gives it most of them, so they and the Sommerfeld coefficient are only rough.", "Through its 6 Se, Ag shares edges with 2 Ag and 6 Ta, and corners with 2 Ag (Ag–Se–Ag 108°) and 4 Ta. Through its 8 Se, Ta shares faces with 2 Ta, edges with 6 Ag and 4 Ta, and corners with 4 Ag.", "The relaxed crystal is itself among the listed phases, one built by analogy with a form of AgTaS₃.", "No lower state came from starting with parallel spins.", "It has no gap, as the valence and conduction bands overlap, by at least 0.19 eV.", "With spin–orbit coupling it has no gap, as the valence and conduction bands overlap by at least 0.17 eV. Without it there is none, as they overlap by at least 0.19 eV. The two overlaps come from different k-points, so a change in them needn't all be the coupling's."]}, "run_times": {"relaxation_and_ground_state": ["The learned potential PET-MAD, first guess at the structure, which DFT may not use (10 atoms): 18 s on 4 vCPUs (AMD EPYC).", "r²SCAN single point, 5 runs (10 atoms): from 13 s (40 k-points, spin-polarised) to 25 s (450 k-points) on 4 vCPUs (AMD EPYC), summing to 85 s.", "r²SCAN relaxation (10 atoms, 192 k-points, 5 steps): 11 s on 16 vCPUs (AMD EPYC).", "r²SCAN single point with band energies, 2 runs (10 atoms, 240 k-points): 18 s (bands at 208 k-points) and 26 s (bands at 628 k-points) on 16 vCPUs (AMD EPYC).", "r²SCAN single point with band energies (10 atoms, 240 k-points, bands at 8 k-points): 18 s on 4 vCPUs (AMD EPYC).", "r²SCAN single point with density of states (10 atoms, 80 k-points, 640-point k-mesh for the density of states): 11 s on 16 vCPUs (AMD EPYC).", "r²SCAN+SOC single point with density of states (10 atoms, 80 k-points, 640-point k-mesh for the density of states): 30 s on 16 vCPUs (AMD EPYC).", "r²SCAN+SOC single point with band energies (10 atoms, 80 k-points, bands at 9 k-points): 14 s on 16 vCPUs (AMD EPYC).", "Together these used 37 vCPU-minutes."]}}